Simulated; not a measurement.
{"formula": "Ni5Pt2Ga2", "space_group": "C2/m", "property": "Bader charges", "method": {"name": "r²SCAN, with Bader's analysis of the density", "program": "our DFT code", "known_error": "In our tests on over 100 crystals, our DFT code's and VASP's mean charges of an element differed by 0.01 e in the median, and by about 0.3 e at most, in perchlorates, where our DFT code's match a calculation with all the electrons."}, "notes": ["Sites are numbered by element in the order of the structure's list, and are given only where an element's atoms differ by 0.05 e or more.", "A Bader charge is not an oxidation state: in a salt it's usually smaller, and in an alloy it also counts how the atoms share the space.", "Our own script averages the atoms' charges, and gives any maximum of the density on a bond between two like atoms of a non-metal or metalloid to those atoms.", "Electrons between the atoms, as in an electride, count as an atom's unless the density has a maximum there.", "The values leave out spin–orbit coupling.", "The remaining notes are on the crystal's structure and ground state.", "r²SCAN can give a metal moments that are too large, or that the real one lacks, and can choose the wrong order."], "caution": "The crystal's structure or ground state is in some doubt; see the notes after the results.", "structure": {"cell": {"a": 11.139, "b": 3.572, "c": 5.856, "beta": 108.15}, "sites": [["Ni", "2a", 0, 0, 0], ["Ni", "4i", 0.2244, 0, 0.3248], ["Ni", "4i", 0.3322, 0, 0.9969], ["Pt", "4i", 0.441, 0, 0.6718], ["Ga", "4i", 0.1239, 0, 0.6898]], "relaxed_in": "r²SCAN", "starting_structure": "a calculated one from the Alexandria database"}, "values": {"mean_charges_e": {"Ni": 0.06, "Pt": -0.77, "Ga": 0.62}, "charges_of_unlike_sites_e": {"Ni1": 0.19, "Ni2": 0.07, "Ni3": -0.02}, "mean_basin_volumes_Å3": {"Ni": 10.8, "Pt": 17.4, "Ga": 10.9}}, "ground_state": {"method": "r²SCAN", "program": "our DFT code", "energy_above_hull_meV_per_atom": 81, "magnetic_order": "ferromagnetic", "kind_of_order_is_decided_in_this_method": false}, "notes_on_the_results": {"notes": ["The remaining notes are on the crystal's structure and ground state.", "The magnetic order is undecided, since the lowest states are too close to rank with confidence."]}, "run_times": {"this_property": ["Our DFT code, r²SCAN single point with Bader charges (9 atoms, 960 k-points, spin-polarised): 91 s on 16 vCPUs (AMD EPYC)."]}}